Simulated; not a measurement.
{"formula": "RbTi2Cl8", "space_group": "P-1", "property": "orbital make-up of the electronic states", "method": {"name": "r²SCAN+U+rVV10 (U = 1.4 eV on Ti), with Löwdin's projections of the states", "program": "our DFT code", "known_error": "In our tests on eleven compounds of Cr to Ni, VASP's U, which acts on other orbitals than our DFT code's, gave the d states 1 to 9 points more of the valence edge, in one made the lowest empty state another band's, and moved the d states' centre up by up to 0.4 eV and the anion's p down by up to 0.6 in the five where those were compared, while another choice of orbitals often changes a share by 10 to 60% of itself."}, "notes": ["Our DFT code projects the states on free atoms' orbitals, made orthogonal by Löwdin's method, and our own script averages over energy, so counts and shares are approximate.", "A shell's centre is the mean energy of the middle 80% of its filled states, over all its element's atoms, and its marks are the means around their 10% and 90% points. Its count includes its share of the bonds, so a formally empty shell has one too.", "Energies are from the Fermi level, and states are counted down to −17 eV. A shell may have gaps between its marks, so its centre is a mean and needn't be a level. Weight in a distant band can pull a mark far out, and the centre too.", "The U lowers the filled states of the shell that it acts on and raises the empty ones, so these figures depend on its size.", "Densities of states are of both spins, and are converged to about 5%, except beside narrow peaks and in dips. Those at the Fermi level are averaged over about 0.1 eV, so beside a steep edge they take in its tail.", "The empty d shell of Rb isn't projected on, though those of Ca, Sr and Ba are. So the other atoms' figures take in part of that weight, and can read up to about a fifth higher than they would beside one of those three.", "The rest of the states lies in shells that aren't named, such as most elements' outer s, or in no orbital, as between the atoms. Most metals' empty p shells aren't projected on, so their neighbours' counts and shares take in part of that weight.", "These states are calculated without spin–orbit coupling, which would split Rb 4p.", "The remaining notes are on the crystal's structure and ground state.", "r²SCAN+U+rVV10 can choose the wrong magnetic order, or give one to a crystal that really has none.", "A U can give moments to a compound with one d electron that really has none, as it does the metal SrVO₃, and VO₂, whose ions really pair.", "With a U, an order of the d orbitals can distort a crystal far more than it really does."], "caution": "The crystal's structure or ground state is in some doubt; see the notes after the results.", "structure": {"cell": {"a": 6.37, "b": 6.408, "c": 8.863, "alpha": 90.15, "beta": 90.91, "gamma": 119.12}, "sites": [["Rb", "1a", 0, 0, 0], ["Ti", "2i", 0.3361, 0.6698, 0.2602], ["Cl", "2i", 0.0045, 0.6767, 0.3254], ["Cl", "2i", 0.317, 0.3261, 0.3245], ["Cl", "2i", 0.3266, 0.0044, 0.6734], ["Cl", "2i", 0.3355, 0.6713, 0.0062]], "relaxed_in": "r²SCAN+U+rVV10 (U = 1.4 eV on Ti)", "starting_structure": "a calculated one from the Alexandria database"}, "values": {"filled_shells": {"Rb 4p": {"electrons_per_atom": 6.0, "centre_eV": -11.36, "lower_mark_eV": -11.4, "upper_mark_eV": -11.3}, "Ti 3d": {"electrons_per_atom": 2.4, "centre_eV": null, "lower_mark_eV": null, "upper_mark_eV": -0.4}, "Cl 3p": {"electrons_per_atom": 5.4, "centre_eV": -4.09, "lower_mark_eV": -5.1, "upper_mark_eV": -3.1}}, "states_at_the_fermi_level_per_eV_per_atom": 0.93, "mean_states_per_eV_per_atom_in_ranges_from_the_fermi_level": {"−1.5 to 0 eV": 0.061, "−0.3 to 0 eV": 0.3, "0 to 0.3 eV": 0.3, "0 to 1.5 eV": 0.32}, "shares_at_the_fermi_level_percent": {"Ti 3d": 75, "Cl 3p": 23, "the rest": 2}, "states_at_the_fermi_level_per_eV_per_atom_of_its_element": {"Ti 3d": 3.85, "Cl 3p": 0.29}}, "ground_state": {"method": "r²SCAN+U+rVV10", "program": "our DFT code", "energy_above_hull_meV_per_atom": 127, "magnetic_order": "ferromagnetic", "kind_of_order_is_decided_in_this_method": false}, "notes_on_the_results": {"notes": ["Part of Ti 3d lies far down, among the s bands, which pull its lower mark down to −8.7 eV, and can pull its centre too, which comes out at −4.05 eV, so neither is given as a value.", "Within 1.5 eV of the Fermi level the density of states, per eV and atom and averaged over about 0.1 eV, is highest (1.02) at +1.40 eV. Unaveraged, it is under 0.002, as in a gap or a very light band, from about −2.87 to −0.07 eV.", "The remaining notes are on the crystal's structure and ground state.", "The crystal's relaxation moved far from the starting structure.", "The crystal's relaxation began in space group P-3m1 with 11 atoms in the primitive cell, and didn't keep that symmetry.", "The magnetic order is undecided, since the lowest states are too close to rank with confidence.", "The electrons with a U may settle in several states, and this is the lowest that a search found in this cell.", "The ground state's Fermi level lies less than 0.1 eV above a gap of about 2.9 eV, with 1 electron between them for every 11 atoms, and about 0.1 eV below a gap of about 0.8 eV, with 1 hole between them for every 11 atoms.", "The crystal comes out as a metal with its U, which suits insulators: a U favours moments, and an order of charges or orbitals that would open a gap can be missed."]}, "run_times": {"this_property": ["Our DFT code, r²SCAN+U+rVV10 single point with density of states (11 atoms, 196 k-points, 1,152-point k-mesh for the density of states, spin-polarised): 4.6 min on 16 vCPUs (Intel Xeon)."]}}